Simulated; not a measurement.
{"formula": "Zr6O11", "space_group": "Pmm2", "property": "Raman spectrum", "method": {"name": "harmonic modes at Γ, from force constants, Born charges and Raman tensors by perturbation theory in r²SCAN, with Placzek's formula for a powder's areas at 532 nm and 300 K, off resonance", "program": "The DFT code, with our own scripts for the modes, their symmetries and their areas", "known_error": "In our tests on 40 insulators, half of 110 measured Raman lines were met within 1.4%, and nine in ten within 7%; the line of largest area was the one that is measured strongest in 8 of 10 crystals (whose spectra we took from memory), and no efficiency was set against a measured one."}, "notes": ["Strongest means of largest area. Widths aren't calculated, and a narrow line may stand taller.", "Only a few kinds of bond are examined in naming a mode's motion, so it may also stretch others.", "Stability away from Γ wasn't calculated."], "caution": "Some of these results are doubtful; see the notes after them.", "structure": {"cell": {"a": 3.587, "b": 3.604, "c": 15.612}, "sites": [["Zr", "1a", 0, 0, 0], ["Zr", "1a", 0, 0, 0.3313], ["Zr", "1a", 0, 0, 0.6645], ["Zr", "1d", 0.5, 0.5, 0.1665], ["Zr", "1d", 0.5, 0.5, 0.4969], ["Zr", "1d", 0.5, 0.5, 0.8319], ["O", "1b", 0, 0.5, 0.0655], ["O", "1b", 0, 0.5, 0.2337], ["O", "1b", 0, 0.5, 0.3972], ["O", "1b", 0, 0.5, 0.5641], ["O", "1b", 0, 0.5, 0.7311], ["O", "1b", 0, 0.5, 0.8984], ["O", "1c", 0.5, 0, 0.1046], ["O", "1c", 0.5, 0, 0.4311], ["O", "1c", 0.5, 0, 0.5989], ["O", "1c", 0.5, 0, 0.7669], ["O", "1c", 0.5, 0, 0.9351]], "relaxed_in": "r²SCAN", "starting_structure": "a calculated one from the Alexandria database"}, "values": {"lines_allowed_by_symmetry": 48, "strongest_line_cm-1": 629, "strongest_line_percent_of_area": 19, "strongest_line_efficiency_1e-9_per_cm_per_sr": 1100, "total_efficiency_1e-9_per_cm_per_sr": 5900, "lines": [{"frequency_cm-1": 21, "symmetry": "B2", "area_percent_of_strongest": null, "kinetic_energy_and_motion": "Zr 83%, O 17%"}, {"frequency_cm-1": 33, "symmetry": "B1", "area_percent_of_strongest": null, "kinetic_energy_and_motion": "Zr 78%, O 22%"}, {"frequency_cm-1": 38, "symmetry": "B2", "area_percent_of_strongest": null, "kinetic_energy_and_motion": "Zr 85%, O 15%"}, {"frequency_cm-1": 41, "symmetry": "B1", "area_percent_of_strongest": null, "kinetic_energy_and_motion": "Zr 83%, O 17%"}, {"frequency_cm-1": 80, "symmetry": "B1", "area_percent_of_strongest": 7, "kinetic_energy_and_motion": "O 69%, Zr 31%"}, {"frequency_cm-1": 85, "symmetry": "B2", "area_percent_of_strongest": "<1", "kinetic_energy_and_motion": "O 94%"}, {"frequency_cm-1": 92, "symmetry": "B1", "area_percent_of_strongest": "<1", "kinetic_energy_and_motion": "O 83%, Zr 17%"}, {"frequency_cm-1": 96, "symmetry": "B2", "area_percent_of_strongest": "<1", "kinetic_energy_and_motion": "O 89%"}, {"frequency_cm-1": 105, "symmetry": "B1", "area_percent_of_strongest": "<1", "kinetic_energy_and_motion": "O 84%, Zr 16%"}, {"frequency_cm-1": 105, "symmetry": "B2", "area_percent_of_strongest": "<1", "kinetic_energy_and_motion": "Zr 50%, O 50%"}, {"frequency_cm-1": 122, "symmetry": "B1", "area_percent_of_strongest": 3, "kinetic_energy_and_motion": "Zr 66%, O 34%"}, {"frequency_cm-1": 134, "symmetry": "B2", "area_percent_of_strongest": 1, "kinetic_energy_and_motion": "Zr 74%, O 26%"}, {"frequency_cm-1": 140, "symmetry": "B1", "area_percent_of_strongest": 2, "kinetic_energy_and_motion": "Zr 97%"}, {"frequency_cm-1": 140, "symmetry": "B2", "area_percent_of_strongest": "<1", "kinetic_energy_and_motion": "Zr 97%"}, {"frequency_cm-1": 142, "symmetry": "A1", "area_percent_of_strongest": 5, "kinetic_energy_and_motion": "Zr 76%, O 24%"}, {"frequency_cm-1": 144, "symmetry": "B1", "area_percent_of_strongest": "<1", "kinetic_energy_and_motion": "Zr 96%"}, {"frequency_cm-1": 152, "symmetry": "A1", "area_percent_of_strongest": 19, "kinetic_energy_and_motion": "Zr 79%, O 21%"}, {"frequency_cm-1": 156, "symmetry": "B2", "area_percent_of_strongest": 4, "kinetic_energy_and_motion": "Zr 76%, O 24%"}, {"frequency_cm-1": 246, "symmetry": "A1", "area_percent_of_strongest": 64, "kinetic_energy_and_motion": "Zr 81%, O 19%"}, {"frequency_cm-1": 261, "symmetry": "A1", "area_percent_of_strongest": 12, "kinetic_energy_and_motion": "Zr 84%, O 16%"}, {"frequency_cm-1": 294, "symmetry": "A1", "area_percent_of_strongest": 30, "kinetic_energy_and_motion": "Zr 83%, O 17%"}, {"frequency_cm-1": 310, "symmetry": "A1", "area_percent_of_strongest": 55, "kinetic_energy_and_motion": "O 85%; stretches Zr–O"}, {"frequency_cm-1": 350, "symmetry": "A1", "area_percent_of_strongest": 6, "kinetic_energy_and_motion": "O 76%, Zr 24%; stretches Zr–O"}, {"frequency_cm-1": 404, "symmetry": "A1", "area_percent_of_strongest": 63, "kinetic_energy_and_motion": "O 95%"}, {"frequency_cm-1": 405, "symmetry": "B2", "area_percent_of_strongest": 4, "kinetic_energy_and_motion": "O 94%; stretches Zr–O"}, {"frequency_cm-1": 407, "symmetry": "B1", "area_percent_of_strongest": "<1", "kinetic_energy_and_motion": "O 96%; stretches Zr–O"}, {"frequency_cm-1": 414, "symmetry": "B1", "area_percent_of_strongest": "<1", "kinetic_energy_and_motion": "O 97%; stretches Zr–O"}, {"frequency_cm-1": 417, "symmetry": "B2", "area_percent_of_strongest": 1, "kinetic_energy_and_motion": "O 94%; stretches Zr–O"}, {"frequency_cm-1": 436, "symmetry": "B1", "area_percent_of_strongest": 4, "kinetic_energy_and_motion": "O 98%"}, {"frequency_cm-1": 437, "symmetry": "A1", "area_percent_of_strongest": 6, "kinetic_energy_and_motion": "O 93%"}, {"frequency_cm-1": 443, "symmetry": "B2", "area_percent_of_strongest": 1, "kinetic_energy_and_motion": "O 93%; stretches Zr–O"}, {"frequency_cm-1": 454, "symmetry": "B1", "area_percent_of_strongest": 2, "kinetic_energy_and_motion": "O 90%; stretches Zr–O"}, {"frequency_cm-1": 463, "symmetry": "B2", "area_percent_of_strongest": 6, "kinetic_energy_and_motion": "O 92%; stretches Zr–O"}, {"frequency_cm-1": 470, "symmetry": "B1", "area_percent_of_strongest": "<1", "kinetic_energy_and_motion": "O 91%; stretches Zr–O"}, {"frequency_cm-1": 475, "symmetry": "B2", "area_percent_of_strongest": 5, "kinetic_energy_and_motion": "O 90%; stretches Zr–O"}, {"frequency_cm-1": 510, "symmetry": "B1", "area_percent_of_strongest": 2, "kinetic_energy_and_motion": "O 91%; stretches Zr–O"}, {"frequency_cm-1": 538, "symmetry": "A1", "area_percent_of_strongest": 38, "kinetic_energy_and_motion": "O 93%"}, {"frequency_cm-1": 564, "symmetry": "A1", "area_percent_of_strongest": 16, "kinetic_energy_and_motion": "O 93%"}, {"frequency_cm-1": 602, "symmetry": "A1", "area_percent_of_strongest": 43, "kinetic_energy_and_motion": "O 88%; stretches Zr–O"}, {"frequency_cm-1": 629, "symmetry": "A1", "area_percent_of_strongest": 100, "kinetic_energy_and_motion": "O 85%, Zr 15%; stretches Zr–O"}, {"frequency_cm-1": 638, "symmetry": "A1", "area_percent_of_strongest": 11, "kinetic_energy_and_motion": "O 92%; stretches Zr–O"}, {"frequency_cm-1": 646, "symmetry": "B2", "area_percent_of_strongest": 3, "kinetic_energy_and_motion": "O 98%; stretches Zr–O"}, {"frequency_cm-1": 646, "symmetry": "B2", "area_percent_of_strongest": 5, "kinetic_energy_and_motion": "O 98%; stretches Zr–O"}, {"frequency_cm-1": 646, "symmetry": "B1", "area_percent_of_strongest": 4, "kinetic_energy_and_motion": "O 98%; stretches Zr–O"}, {"frequency_cm-1": 649, "symmetry": "B1", "area_percent_of_strongest": 4, "kinetic_energy_and_motion": "O 98%; stretches Zr–O"}, {"frequency_cm-1": 650, "symmetry": "A1", "area_percent_of_strongest": 2, "kinetic_energy_and_motion": "O 90%; stretches Zr–O"}, {"frequency_cm-1": 652, "symmetry": "A1", "area_percent_of_strongest": 1, "kinetic_energy_and_motion": "O 87%; stretches Zr–O"}, {"frequency_cm-1": 660, "symmetry": "B2", "area_percent_of_strongest": 2, "kinetic_energy_and_motion": "O 98%; stretches Zr–O"}], "optical_modes_by_where_symmetry_allows_them": {"Raman and infrared": "16A1 + 16B1 + 16B2"}, "mean_electronic_permittivity": 6.63}, "ground_state": {"method": "r²SCAN", "program": "dft", "energy_above_hull_meV_per_atom": 82, "magnetic_order": "none"}, "notes_on_the_results": {"notes": ["Its lines under 50 cm⁻¹ aren't counted among the strongest, in the shares or in the efficiencies. They lie close to the laser's own line, and their areas go nearly as the inverse square of an unsure frequency. As calculated, and in percent of the strongest line above 50 cm⁻¹, those areas are 82 at 21, 34 at 33, under 1 at 38 and under 1 at 41 cm⁻¹.", "In the vibration at 629 cm⁻¹, with the largest move of an atom taken as 0.1 Å, the first-order changes of length include −0.07 to +0.08 Å for Zr–O (2.04 to 2.43 Å long, and changing most at 2.37).", "For the three strongest lines above 50 cm⁻¹, the sites with at least 15% of the kinetic energy are: O3 (28%), O1 (20%) and O8 (17%) in the A1 line at 629 cm⁻¹; Zr4 (27%), Zr2 (22%) and Zr3 (18%) in the A1 line at 246 cm⁻¹; O8 (17%) and O1 (16%) in the A1 line at 404 cm⁻¹. An element's sites are numbered in the structure's order.", "With a least direct gap of only 1.09 eV in r²SCAN, the Raman strengths are rough, and in our test a gap of 1.2 eV gave ZnO the wrong strongest line. They grow fast as a gap narrows, so any error in the gap shows in them, and a laser of 2.33 eV that is near the real gap, or above it, gives other strengths, by resonance.", "Polar modes are given at their transverse frequencies, with only the Raman area that is scattered within about 15 cm⁻¹ of those. Their longitudinal and oblique waves scatter at other frequencies, up to 709 cm⁻¹, and are left out of the lines, the total and the shares.", "The remaining notes are on the crystal's structure and ground state.", "Learned potentials relaxed some other structures of this formula and put them higher, and DFT didn't calculate them, so one may still be lower.", "At its size, the gap in r²SCAN is typically 20 to 40% too narrow, by our tests, and can be under half the real one."]}, "run_times": {"this_property": ["r²SCAN DFPT Γ-point phonons, permittivity and Born charges with their ground state (17 atoms, 140 k-points, further k-points of its own for the field's response): 8 s on one H100 GPU.", "r²SCAN DFPT Γ-point phonons with their ground state (17 atoms, 504 k-points): 2.5 min on 16 vCPUs (AMD EPYC).", "r²SCAN DFPT Raman tensors and χ⁽²⁾ with their ground state (17 atoms, 98 k-points, 363-point k-mesh for the density and further k-points of its own for the field's response): 8.2 min on 16 vCPUs (AMD EPYC).", "Together these used 2.9 vCPU-hours and 8 s of an H100."]}}